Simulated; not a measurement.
{"material": "TaNi₃ on ZnSe(001)", "family": "metallic compounds on III–V and II–VI semiconductors", "design": {"semiconductor": "ZnSe", "face": "(001)", "contact": "TaNi3"}, "name": "TaNi₃ on ZnSe(001)", "semiconductor": "ZnSe", "semiconductor_face": "(001)", "contact": "TaNi3", "contact_structure": "relaxed from COD 1522612", "contact_space_group": "I4/mmm", "spin": "none, so any magnetic order is left out", "terminating_element": null, "segregated_element": null, "method": "Periodic cells of alternating semiconductor and contact, each with two interfaces and its own orientation of the contact, which takes the strain. The learned potential PET-MAD chose each cell's endings and arrangement. Our DFT code then relaxed all but the semiconductor's middle in r²SCAN (PAW, 480 eV). A barrier joins r²SCAN's Fermi level to the bulk's HSE06 band edges through the electrostatic potential in that middle, with spin–orbit coupling in the valence edge. It and the interface energy are means of the cell's two interfaces. The interface energy is against the bulk semiconductor and the strained contact, whose strain energy is the learned potential's, at the chemical potentials given, which are in the middle of any range that is left free, and against the pure element for any added atoms. That with no reservoir has each cell at the potentials that favour it least, of those that the two crystals allow. A relaxation has settled once its forces are under 0.12 eV/Å and the next step promises under 0.03 eV, or once they are under 0.35 eV/Å and two steps have gained under 0.03 eV.", "check_against_measurements": {"summary": "This method failed its comparison with measurements on such contacts. Against 47 published barriers of cleanly laid contacts on III–V crystals, nearly all pure metals and two on an antimony-covered face, it was 0.30 eV off (root mean square), and 0.19 eV too low on average. The difference between two contacts on one crystal was 0.22 eV off, which is worse than the 0.17 eV of predicting none, though the difference between two semiconductors under one metal did beat that. These compounds, the ordered alloys and interface energies are unchecked. So these values are this method's, and aren't known to be a real contact's.", "properties": {}}, "notes": ["with one cell, the barrier is that of the arrangement found, and another search could give a different one", "every interface is clean and at 0 K; the search lets the outer 3 to 4 Å of each crystal mix, which for a reactive metal can take up most or all of the contact, as that may be only 11 Å thick", "the search is short and can miss the lowest arrangement, and the barriers have no image lowering or band bending", "the k-mesh is shifted to leave out the zone's centre, so states at a band's very edge aren't sampled; a negative barrier means that the Fermi level lies in the band, and its size is rough", "VASP supplied the band edges' small steps from the k-mesh to the true extrema, and the spin–orbit shift", "the comparison with measurements above has no II–VI crystal; in a separate one, electron barriers on ZnS, ZnTe and CdTe were nearly 0.4 eV too low"], "caution": "Some of these results are doubtful; see the notes after them.", "electron_barrier_eV": 1.39, "hole_barrier_eV": 0.9, "hse06_band_gap_eV": 2.29, "interface_energy_J_per_m2": 1.34, "interface_energy_with_no_reservoir_J_per_m2": 2.12, "values_are": "means over the cells", "cells_without_a_result": 0, "barrier_standard_error_eV": 0.19, "barrier_standard_error_is": "from the difference between a cell's two interfaces", "chemical_potentials_against_the_elements_eV": {"Zn": -0.85, "Se": -0.85, "Ta": -0.68, "Ni": -0.23}, "cells": [{"contact_face": "(001)", "contact_strains_percent": [-0.4, -0.4], "area_angstrom2": 64.2, "formula": "Ni54Se36Ta15Zn31", "electron_barrier_eV": 1.39, "hole_barrier_eV": 0.9, "interface_energy_J_per_m2": 1.34, "rough_electron_barriers_at_the_semiconductors_upper_and_lower_faces_from_the_field_in_its_middle_eV": [1.2, 1.57], "k_mesh": [4, 4, 1], "largest_force_eV_per_angstrom": 0.03, "relaxation_settled": true, "thickest_mixed_layer_angstrom": 0.0, "contact_atoms": 69, "contact_atoms_over_3.6_angstrom_from_the_semiconductors": 39, "structure_from_the_learned_potential": {"lattice_angstrom": [[8.015, 0.0, 0.0], [0.0, 8.015, 0.0], [0.71, 2.331, 37.062]], "species": ["Ta", "Ta", "Ta", "Ta", "Ta", "Ni", "Ni", "Ni", "Ni", "Ni", "Ni", "Ni", "Ni", "Ni", "Ni", "Ni", "Ni", "Ni", "Ni", "Zn", "Se", "Se", "Se", "Zn", "Se", "Zn", "Zn", "Se", "Se", "Se", "Se", "Zn", "Zn", "Zn", "Zn", "Se", "Se", "Se", "Se", "Zn", "Zn", "Zn", "Zn", "Se", "Se", "Se", "Se", "Zn", "Zn", "Zn", "Zn", "Se", "Se", "Se", "Se", "Zn", "Zn", "Zn", "Zn", "Se", "Se", "Se", "Se", "Zn", "Zn", "Zn", "Zn", "Se", "Se", "Se", "Se", "Zn", "Zn", "Zn", "Zn", "Se", "Se", "Se", "Se", "Zn", "Zn", "Zn", "Se", "Se", "Se", "Se", "Ni", "Ni", "Ni", "Ni", "Ni", "Ni", "Ni", "Ni", "Ni", "Ni", "Ni", "Ni", "Ni", "Ni", "Ni", "Ta", "Ta", "Ta", "Ta", "Ta", "Ni", "Ni", "Ni", "Ni", "Ni", "Ni", "Ni", "Ni", "Ni", "Ni", "Ni", "Ni", "Ni", "Ni", "Ni", "Ta", "Ta", "Ta", "Ta", "Ta", "Ni", "Ni", "Ni", "Ni", "Ni", "Ni", "Ni", "Ni", "Ni", "Ni"], "cartesian_positions_angstrom": [[0.12, 3.152, -14.841], [3.356, 4.763, -14.831], [4.948, 1.552, -14.819], [1.744, 7.951, -14.811], [6.557, 6.344, -14.794], [2.538, 2.347, -14.776], [4.166, 7.176, -14.765], [0.95, 5.546, -14.722], [7.37, 0.728, -14.711], [5.739, 3.955, -14.717], [2.538, 6.343, -13.007], [6.533, 2.386, -13.0], [3.354, 0.73, -12.982], [7.283, 4.722, -12.958], [4.149, 3.16, -12.967], [0.979, 1.605, -12.967], [5.73, 7.956, -12.955], [4.929, 5.494, -12.957], [0.123, 7.169, -12.919], [1.677, 4.062, -12.69], [7.34, 0.904, -11.49], [2.706, 2.268, -11.362], [4.115, 6.998, -11.422], [5.725, 3.795, -11.145], [0.188, 5.73, -11.035], [1.974, 6.045, -9.236], [6.338, 6.137, -9.315], [5.953, 3.898, -8.654], [2.046, 3.838, -8.523], [2.001, 0.213, -8.507], [5.996, 0.226, -8.451], [0.075, 3.983, -7.121], [3.984, 8.006, -7.089], [0.01, 8.047, -7.094], [3.964, 3.985, -7.075], [4.015, 5.994, -5.673], [4.016, 1.998, -5.645], [-0.014, 6.0, -5.699], [-0.007, 2.026, -5.654], [6.011, 2.004, -4.25], [6.011, 6.011, -4.25], [2.004, 2.004, -4.25], [2.004, 6.011, -4.25], [6.011, 4.007, -2.834], [6.011, 8.014, -2.834], [2.004, 4.007, -2.834], [2.004, 8.014, -2.834], [0.0, 8.014, -1.417], [0.0, 4.007, -1.417], [4.007, 8.014, -1.417], [4.007, 4.007, -1.417], [0.0, 2.004, 0.0], [0.0, 6.011, 0.0], [4.007, 2.004, 0.0], [4.007, 6.011, 0.0], [2.004, 6.011, 1.417], [2.004, 2.004, 1.417], [6.011, 6.011, 1.417], [6.011, 2.004, 1.417], [2.004, 8.014, 2.834], [2.004, 4.007, 2.834], [6.011, 8.014, 2.834], [6.011, 4.007, 2.834], [4.007, 4.007, 4.25], [4.007, 8.014, 4.25], [0.0, 4.007, 4.25], [0.0, 0.0, 4.25], [3.999, 6.022, 5.701], [3.997, 1.989, 5.704], [0.007, 6.019, 5.654], [0.005, 1.995, 5.647], [6.039, 2.04, 7.098], [6.031, 5.999, 7.101], [1.974, 2.048, 7.086], [1.981, 5.949, 7.094], [6.4, 0.01, 8.432], [1.669, 3.986, 8.491], [6.102, 4.021, 8.568], [2.032, 7.996, 8.732], [3.88, 4.118, 9.128], [4.289, 0.242, 9.278], [1.591, -0.102, 11.22], [4.728, 1.442, 11.476], [0.081, 2.977, 11.508], [6.547, 6.294, 11.522], [3.286, 4.789, 11.542], [1.658, 3.876, 13.013], [5.657, -0.125, 13.023], [6.453, 2.258, 13.02], [3.204, 0.667, 13.031], [7.285, 4.661, 13.024], [0.082, 7.101, 13.026], [2.436, 6.341, 13.022], [0.859, 1.437, 13.03], [4.049, 3.087, 13.042], [4.893, 5.496, 13.052], [1.654, -0.127, 14.778], [0.052, 3.086, 14.784], [6.459, 6.28, 14.796], [3.264, 4.673, 14.8], [4.87, 1.48, 14.803], [7.268, 0.67, 14.88], [0.86, 5.488, 14.877], [4.05, 7.094, 14.882], [2.452, 2.27, 14.884], [5.668, 3.874, 14.891], [7.266, 4.684, 16.701], [4.062, 3.074, 16.704], [0.852, 1.475, 16.697], [5.662, -0.128, 16.7], [2.457, 6.28, 16.698], [1.655, 3.879, 16.7], [6.47, 2.278, 16.703], [3.26, 0.674, 16.701], [0.05, 7.082, 16.696], [4.858, 5.481, 16.701], [0.853, 5.481, 18.561], [5.664, 3.879, 18.558], [2.458, 2.275, 18.558], [7.266, 0.672, 18.557], [4.06, 7.086, 18.56], [1.654, -0.13, 18.558], [6.464, 6.282, 18.562], [3.257, 4.681, 18.563], [0.054, 3.073, 18.562], [4.865, 1.473, 18.563], [0.052, 7.088, 20.426], [4.858, 5.482, 20.42], [1.65, 3.872, 20.421], [6.474, 2.274, 20.425], [3.259, 0.676, 20.421], [2.454, 6.283, 20.426], [7.261, 4.673, 20.426], [4.058, 3.075, 20.415], [0.855, 1.467, 20.428], [5.667, -0.123, 20.427]]}, "structure_relaxed_in_r2scan": {"lattice_angstrom": [[8.015, 0.0, 0.0], [0.0, 8.015, 0.0], [0.709, 2.34, 37.102]], "species": ["Ta", "Ta", "Ta", "Ta", "Ta", "Ni", "Ni", "Ni", "Ni", "Ni", "Ni", "Ni", "Ni", "Ni", "Ni", "Ni", "Ni", "Ni", "Ni", "Zn", "Se", "Se", "Se", "Zn", "Se", "Zn", "Zn", "Se", "Se", "Se", "Se", "Zn", "Zn", "Zn", "Zn", "Se", "Se", "Se", "Se", "Zn", "Zn", "Zn", "Zn", "Se", "Se", "Se", "Se", "Zn", "Zn", "Zn", "Zn", "Se", "Se", "Se", "Se", "Zn", "Zn", "Zn", "Zn", "Se", "Se", "Se", "Se", "Zn", "Zn", "Zn", "Zn", "Se", "Se", "Se", "Se", "Zn", "Zn", "Zn", "Zn", "Se", "Se", "Se", "Se", "Zn", "Zn", "Zn", "Se", "Se", "Se", "Se", "Ni", "Ni", "Ni", "Ni", "Ni", "Ni", "Ni", "Ni", "Ni", "Ni", "Ni", "Ni", "Ni", "Ni", "Ni", "Ta", "Ta", "Ta", "Ta", "Ta", "Ni", "Ni", "Ni", "Ni", "Ni", "Ni", "Ni", "Ni", "Ni", "Ni", "Ni", "Ni", "Ni", "Ni", "Ni", "Ta", "Ta", "Ta", "Ta", "Ta", "Ni", "Ni", "Ni", "Ni", "Ni", "Ni", "Ni", "Ni", "Ni", "Ni"], "cartesian_positions_angstrom": [[0.119, 3.148, -14.85], [3.371, 4.76, -14.837], [4.954, 1.547, -14.821], [1.741, 7.947, -14.801], [6.562, 6.347, -14.791], [2.539, 2.356, -14.746], [4.164, 7.163, -14.763], [0.962, 5.536, -14.694], [7.368, 0.731, -14.721], [5.744, 3.948, -14.739], [2.567, 6.356, -12.999], [6.543, 2.378, -13.004], [3.347, 0.732, -12.987], [7.286, 4.727, -12.961], [4.156, 3.152, -12.967], [0.979, 1.612, -12.947], [5.728, 7.956, -12.966], [4.932, 5.5, -12.973], [0.125, 7.174, -12.918], [1.672, 4.075, -12.67], [7.331, 0.915, -11.489], [2.72, 2.296, -11.375], [4.142, 7.007, -11.43], [5.76, 3.777, -11.136], [0.184, 5.698, -11.038], [1.935, 6.022, -9.191], [6.341, 6.155, -9.322], [5.938, 3.912, -8.652], [2.036, 3.81, -8.516], [2.007, 0.206, -8.52], [6.0, 0.25, -8.454], [0.062, 3.98, -7.115], [3.988, 8.007, -7.091], [0.013, 8.05, -7.093], [3.956, 3.985, -7.065], [4.012, 5.998, -5.669], [4.015, 1.997, -5.64], [-0.011, 6.001, -5.696], [-0.007, 2.024, -5.65], [6.011, 2.004, -4.25], [6.011, 6.011, -4.25], [2.004, 2.004, -4.25], [2.004, 6.011, -4.25], [6.011, 4.007, -2.834], [6.011, 8.014, -2.834], [2.004, 4.007, -2.834], [2.004, 8.014, -2.834], [0.0, 8.014, -1.417], [0.0, 4.007, -1.417], [4.007, 8.014, -1.417], [4.007, 4.007, -1.417], [0.0, 2.004, 0.0], [0.0, 6.011, 0.0], [4.007, 2.004, 0.0], [4.007, 6.011, 0.0], [2.004, 6.011, 1.417], [2.004, 2.004, 1.417], [6.011, 6.011, 1.417], [6.011, 2.004, 1.417], [2.004, 8.014, 2.834], [2.004, 4.007, 2.834], [6.011, 8.014, 2.834], [6.011, 4.007, 2.834], [4.007, 4.007, 4.25], [4.007, 8.014, 4.25], [0.0, 4.007, 4.25], [0.0, 0.0, 4.25], [3.996, 6.02, 5.699], [3.994, 1.989, 5.7], [0.01, 6.015, 5.65], [-0.002, 1.994, 5.64], [6.034, 2.034, 7.095], [6.031, 5.993, 7.095], [1.965, 2.046, 7.078], [1.979, 5.932, 7.098], [6.388, -0.0, 8.435], [1.677, 3.97, 8.505], [6.124, 4.012, 8.565], [1.994, 7.981, 8.729], [3.899, 4.085, 9.106], [4.259, 0.224, 9.239], [1.597, -0.098, 11.21], [4.715, 1.432, 11.458], [0.103, 2.973, 11.513], [6.585, 6.322, 11.51], [3.258, 4.817, 11.522], [1.663, 3.882, 13.003], [5.654, -0.121, 12.999], [6.455, 2.258, 13.001], [3.214, 0.69, 13.028], [7.29, 4.667, 13.001], [0.086, 7.092, 13.021], [2.46, 6.34, 13.028], [0.851, 1.444, 13.022], [4.049, 3.101, 13.015], [4.898, 5.505, 13.014], [1.657, -0.119, 14.789], [0.051, 3.084, 14.776], [6.463, 6.286, 14.78], [3.271, 4.686, 14.788], [4.865, 1.487, 14.787], [7.266, 0.674, 14.861], [0.866, 5.49, 14.865], [4.057, 7.1, 14.864], [2.457, 2.282, 14.864], [5.669, 3.88, 14.852], [7.269, 4.684, 16.696], [4.067, 3.08, 16.698], [0.853, 1.477, 16.7], [5.665, -0.122, 16.701], [2.462, 6.286, 16.702], [1.658, 3.882, 16.7], [6.468, 2.282, 16.697], [3.261, 0.68, 16.705], [0.054, 7.086, 16.701], [4.866, 5.485, 16.695], [0.856, 5.486, 18.574], [5.667, 3.884, 18.564], [2.458, 2.278, 18.57], [7.268, 0.676, 18.564], [4.062, 7.089, 18.57], [1.657, -0.124, 18.572], [6.467, 6.286, 18.571], [3.259, 4.684, 18.57], [0.055, 3.078, 18.573], [4.866, 1.48, 18.573], [0.054, 7.095, 20.446], [4.863, 5.482, 20.44], [1.66, 3.877, 20.448], [6.472, 2.278, 20.444], [3.256, 0.68, 20.448], [2.46, 6.285, 20.452], [7.268, 4.681, 20.445], [4.059, 3.079, 20.442], [0.855, 1.473, 20.454], [5.668, -0.121, 20.446]]}}], "notes_on_the_results": {"notes": ["in cell 1 the two interfaces together are rich in the semiconductor's anions, as the search could choose among a face's endings and add atoms; a real contact with fewer to draw on could have another barrier", "the search could add or remove atoms at the chemical potentials given, as if from a reservoir, and the interface energy includes what that gained; had the two crystals been their only source, with pure elements left over, the same cells would give 2.12 J/m², or less if those elements reacted in turn", "the calculated gap is 0.2 to 0.4 eV narrower than the measured one"]}, "run_times": ["structure search with the learned potential PET-MAD (136 atoms): 625 s on 16 vCPUs (Intel Xeon).", "r²SCAN relaxation in our DFT code (136 atoms): 165 s on 16 vCPUs (AMD EPYC).", "r²SCAN single point in our DFT code (136 atoms): 1,315 s on 16 vCPUs (AMD EPYC)."]}